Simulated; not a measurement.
{"formula": "Ni5CrO4(BO3)2", "space_group": "Pmc2_1", "property": "relaxed structure and formation energy", "method": {"name": "r²SCAN+U (U = 2.4 eV on Ni and 1 eV on Cr)", "program": "dft", "known_error": "On oxides and halides with a U in our tests, it missed measured formation enthalpies by 0.03 eV per atom and volumes by 1% on average. Its competing phases and elements may have used any of our builds. Put on one zero, their energies agreed within 0.13 meV per atom in nine of ten, but about one magnetic run in fifty ended in another state."}, "notes": ["A learned potential took the relaxation's first steps, and DFT finished it. No distortion of lower symmetry was looked for, except any that an order of spins or orbitals brings, so the crystal may be unstable against one.", "The hull is built from a list of measured and predicted phases of these elements, in the same method. Most of those were relaxed by a learned potential and then loosely by DFT, which in a few left the potential's cell as it was.", "The energies of the metals with a U, and of O₂, F₂ and Cl₂, each have a shift that is fitted to measured formation enthalpies.", "A label such as Ni1 counts that element's sites, in the structure's order.", "The formation energy is relative to Ni's fitted energy, Cr's fitted energy, α-rhombohedral B and O₂'s fitted energy.", "Our list of phases has no other structure of this formula, so none was compared.", "r²SCAN+U can choose the wrong magnetic order, or give one to a crystal that really has none."], "caution": "Some of these results are doubtful; see the notes after them.", "structure": {"cell": {"a": 2.969, "b": 9.145, "c": 12.184}, "sites": [["Ni", "2a", 0, 0.2468, 0], ["Ni", "2a", 0, 0.2471, 0.4392], ["Ni", "2a", 0, 0.2476, 0.7182], ["Ni", "2b", 0.5, 0.0101, 0.833], ["Ni", "2b", 0.5, 0.2461, 0.2189], ["Cr", "2b", 0.5, 0.4922, 0.6055], ["B", "2b", 0.5, 0.0258, 0.5796], ["B", "2b", 0.5, 0.4795, 0.8575], ["O", "2a", 0, 0.1284, 0.2982], ["O", "2a", 0, 0.1399, 0.8617], ["O", "2a", 0, 0.3618, 0.5759], ["O", "2a", 0, 0.3641, 0.1418], ["O", "2b", 0.5, 0.1, 0.4821], ["O", "2b", 0.5, 0.1017, 0.6769], ["O", "2b", 0.5, 0.1255, 0.0784], ["O", "2b", 0.5, 0.3708, 0.3588], ["O", "2b", 0.5, 0.4038, 0.9563], ["O", "2b", 0.5, 0.4031, 0.7595]], "relaxed_in": "r²SCAN+U (U = 2.4 eV on Ni and 1 eV on Cr)", "before_relaxation": {"source": "a guess, made by putting other elements into another crystal's structure, and relaxing or resizing it with learned potentials", "space_group": "Pmc2_1", "cell": {"a": 2.97, "b": 9.114, "c": 12.099}, "sites": [["Ni", "2a", 0, 0.2458, 0], ["Ni", "2a", 0, 0.2471, 0.4383], ["Ni", "2a", 0, 0.2489, 0.7199], ["Ni", "2b", 0.5, 0.0115, 0.8335], ["Ni", "2b", 0.5, 0.2437, 0.2202], ["Cr", "2b", 0.5, 0.4929, 0.6059], ["B", "2b", 0.5, 0.0274, 0.5801], ["B", "2b", 0.5, 0.4796, 0.8588], ["O", "2a", 0, 0.131, 0.2985], ["O", "2a", 0, 0.1412, 0.8626], ["O", "2a", 0, 0.362, 0.575], ["O", "2a", 0, 0.3636, 0.1419], ["O", "2b", 0.5, 0.1024, 0.4817], ["O", "2b", 0.5, 0.104, 0.6781], ["O", "2b", 0.5, 0.1243, 0.0786], ["O", "2b", 0.5, 0.3703, 0.3603], ["O", "2b", 0.5, 0.4027, 0.9573], ["O", "2b", 0.5, 0.4036, 0.7596]]}}, "values": {"formation_energy_eV_per_atom": -1.808, "energy_above_hull_meV_per_atom": 0, "band_gap_eV": 0.0, "states_at_fermi_level_per_eV_per_atom": 0.03, "unenhanced_sommerfeld_coefficient_mJ_per_K2_per_mol_of_atoms": 0.08, "density_g_per_cm3": 5.29, "volume_Å3_per_atom": 9.19, "magnetic_order": "ferrimagnetic", "kind_of_order_is_decided_in_this_method": false, "net_moment_μB_per_formula_unit": 4.0, "dimensions_of_bonding": 3, "is_polar": true, "nearest_neighbours_Å": {"B–O": 1.37, "Ni–O": 1.93, "Cr–O": 1.94}, "neighbours": {"Ni1, Ni2 and Ni3": "6 O at 1.95 to 2.13 Å [NiO₆ octahedron, angles 82 to 98°]", "Ni4": "6 O (2 at 1.93, 2 at 2.00 and 2 at 2.08 Å) and 1 Ni at 2.72 Å [NiO₆ octahedron, angles 82 to 100°]", "Ni5": "6 O at 2.04 to 2.07 Å and 1 Ni at 2.72 Å [NiO₆ octahedron, angles 84 to 96°]", "Cr": "6 O (2 at 1.94, 2 at 2.03 and 2 at 2.05 Å) [CrO₆ octahedron, angles 83 to 100°]", "B1 and B2": "3 O at 1.37 to 1.39 Å", "O1": "5 Ni (2 at 2.00, 1 at 2.03 and 2 at 2.07 Å)", "O2": "4 Ni (2 at 1.93, 1 at 1.95 and 1 at 2.01 Å)", "O3": "2 Cr at 1.94 Å and 2 Ni at 1.97 and 2.02 Å", "O4": "2 Cr at 2.03 Å and 3 Ni (1 at 2.03 and 2 at 2.06 Å)", "O5, O6, O7 and O8": "1 B at 1.37 to 1.38 Å and 3 Ni at 2.04 to 2.11 Å", "O9 and O10": "1 B at 1.38 to 1.39 Å, 1 Cr at 2.05 Å and 2 Ni at 2.12 to 2.13 Å"}, "shortest_distances_of_other_pairs_Å": {"Ni–Cr": 2.76, "Cr–Cr": 2.97}, "lowest_mixture_of_other_formulas": [{"formula": "Ni3O2(BO3)", "space_group": "P2/m", "share_of_atoms": 0.5, "formation_energy_eV_per_atom": -1.608, "structure_is_by_analogy": true}, {"formula": "Ni2CrO2(BO3)", "space_group": "Pbam", "share_of_atoms": 0.5, "formation_energy_eV_per_atom": -2.007, "structure_is_from": "the Materials Project"}], "energy_above_that_mixture_meV_per_atom": 0}, "notes_on_the_results": {"notes": ["The states at the Fermi level are averaged over about 0.1 eV. Its bands overlap so little that this average may be what gives it most of them, so they and the Sommerfeld coefficient are only rough.", "Through its 6 O, each Ni shares edges with 4 to 7 Ni and 0 to 2 Cr, and corners with 1 to 4 Ni (Ni–O–Ni 117 to 164°), 0 to 2 Cr and 2 to 4 B. Through its 6 O, Cr shares edges with 5 Ni and 2 Cr, and corners with 4 Ni and 2 B. Through its 3 O, B1 shares corners with 9 Ni. Through its 3 O, B2 shares corners with 7 Ni and 2 Cr.", "The relaxed crystal is itself among the listed phases, one built by analogy with a form of Ni₅MnB₂O₁₀.", "The magnetic order is undecided, since the lowest states are too close to rank with confidence.", "The gap depends on the order: in r²SCAN+U and on the same k-points, another state, with opposed spins and no net moment, has a gap of 0.32 eV.", "Occupations of the d shells' natural orbitals, out of 1 for each spin, with U = 1 eV on Cr and 2.4 eV on Ni: Ni1, majority 1.00 × 3, 0.99, 0.97 and minority 1.00 × 2, 0.99, 0.17, 0.12; Ni2, majority 1.00 × 4, 0.99 and minority 1.00, 0.99 × 2, 0.17, 0.12; Ni3, majority 1.00 × 4, 0.99 and minority 1.00, 0.99 × 2, 0.17, 0.13; Ni4, majority 1.00 × 3, 0.99, 0.76 and minority 1.00 × 3, 0.25, 0.18. Other sites are left out.", "The electrons with a U may settle in several states, and this is the lowest that a search found in this cell.", "Any gap is under 0.05 eV, as the valence and conduction bands touch or nearly do.", "The crystal comes out as a metal with its U, which suits insulators: a U favours moments, and an order of charges or orbitals that would open a gap can be missed."]}, "run_times": {"relaxation_and_ground_state": ["The learned potential PET-OMat, first guess at the structure, which DFT may not use (36 atoms): 12 s on 4 vCPUs (Intel Xeon).", "r²SCAN+U single point, 4 runs (36 atoms, spin-polarised): from 32 s (20 k-points, light settings) to 78 s (32 k-points) on 4 vCPUs (AMD EPYC), summing to 3.6 min.", "r²SCAN+U single point, 68 runs: from 19 s (36 atoms, 84 k-points, light settings) to 2.8 min (72 atoms, 132 k-points, spin-polarised) on 16 vCPUs, summing to 58 min.", "r²SCAN+U search for the lowest filling of the orbitals, 2 runs (36 atoms, 10 k-points, spin-polarised, light settings): 65 s to 4.7 min each on 4 vCPUs (AMD EPYC).", "r²SCAN+U relaxation, 6 runs (spin-polarised): from 46 s (36 atoms, 60 k-points, 5 steps) to 2.7 min (72 atoms, 32 k-points, 6 steps) on 16 vCPUs (AMD EPYC), summing to 8.9 min.", "r²SCAN+U single point with band energies, 4 runs (36 atoms, 264 k-points, spin-polarised): from 87 s (bands at 14 k-points) to 2.4 min (bands at 150 k-points) on 16 vCPUs (AMD EPYC), summing to 7.3 min.", "Together these used 20 vCPU-hours."]}}